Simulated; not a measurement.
{"series": "XPS shifts: added H atoms in amorphous In–Ga–Zn oxides with In:Zn = 2:1", "what_changes": "Ga's share of the cations, and the rate of cooling where the members' names differ in it", "about": "These values are gathered from the members' own records, and the series may have further members that aren't given here. A pair of members is compared in the methods that have both. The methods disagree on it if two put it in opposite orders, each by more than any stated margin, and it's otherwise too close to tell if one is within that margin. Signs are counted likewise. A percentage is null where the mean size is within the margin. Agreement between methods doesn't show that they're right.", "quantities": [{"quantity": "the mean over a film of the In 3d shift of a metal with a share of the trapped electrons at charge −1 (with two electrons trapped on metals), with the hole, in eV", "methods_and_checks": ["Plane-wave PAW DFT in VASP 6.6.1, with the potentials In_d, Ga_d_GW, Zn, O and H, at 450 eV, in a periodic amorphous cell of about 72 metal atoms, made self-consistent at the one k-point (¼, ¼, ¼). Each run begins with a rough one in PBEsol, which in a charged cell gives a BRMIX warning, as it starts from neutral atoms. Every run is a single point at a structure that r²SCAN relaxed in our DFT code, in a cell that a learned potential had quenched. A defect's structure is a minimum from a search about one site. It needn't be the lowest there, nor its charge the stable one. The cell has one defect for about 100 O, and a uniform background cancels any charge. Its O are matched to the perfect film's by the least movement, which also names any vacant site, and a distance from the defect is from the nearest of that site and its H. r²SCAN and LAK are meta-GGAs, and HSE06 is a screened hybrid. A shift is a core electron's binding energy, as XPS sees it, less its element's mean in the perfect cell. An initial-state shift has no hole, and is that of the depth of r²SCAN's 1s level, for the metals too. A shift with the hole comes from the cost in total energy of taking an electron from one atom's O 1s, In 3d, Ga 2p or Zn 2p shell and out of the cell, while the valence electrons relax, without spin, and the atoms and the other core electrons are held. That cost less the 1s level's depth is set against its mean over eight O, or two atoms of that metal, drawn at random from the perfect cell, and the difference is added to the initial-state shift. A defect's cell is aligned with the perfect one on the levels of the half of the atoms that lie furthest from the defect. The atoms described are any hydroxyl's O, the nearest metal to any H on metal and, where electrons are trapped, the nearby metal or pair of metals whose spheres gain most s electrons in r²SCAN. Beside an H, those must also match the metals that hold the electrons in our DFT code. If that leaves no O or no metal, the most changed one is added, which is that within 4 Å whose 1s level the defect moves most, up or down. In, Ga and Zn count as bonded to O within 2.65, 2.35 and 2.5 Å, and to H within 2.45, 2.2 and 2.25, and H to O within 1.3. An initial-state shift can have the wrong sign beside a defect: in our first 450 or so defects, r²SCAN's hole added 0.4 to 1.0 eV at a hydroxyl, and took 0.3 to 1.0 eV from a metal with trapped electrons, 0.2 ± 0.1 from a hydride's metal and 0.1 ± 0.2 from an O beside a vacancy. Beside a charged defect that was alone, with no free carriers, the shifts would be roughly 0.2 eV higher for each positive charge and lower for each negative one, which can be 100% of them, and that isn't added. The few drawn atoms leave the zero of the shifts with a hole unsure by about 0.04 eV, or 8% of a shift of 0.5 eV. In five defects' cells, a cutoff of 600 eV or four k-points moved r²SCAN's shifts by at most 0.01 eV, or 2% of their mean size. Between gases, such shifts were within about 5% of those of PySCF with all electrons, though each metal had only two or three gases. No larger cell was tried, and no second code has repeated a film. Against hydroxyls' measured O 1s shifts in eight crystalline hydroxides and oxyhydroxides, r²SCAN's were 14% (0.16 eV) off on average, mostly too small, which passes our bar of 25%. LAK's and HSE06's were 12% off. In amorphous InGaZnO₄, ZnGa₂O₄ and ZnAl₂O₄, seven separations of O 1s from a metal's line, less the same in that metal's own oxide, were 92% (0.23 eV) off in r²SCAN, which misses that bar, though the sources themselves scatter by 0.1 to 0.3 eV. The shifts of metal–metal bonds in GaSe and InSe had the right sign and were 33% too small, but are too few for a test. No shift at a vacancy or a hydride was checked. Sites with no such form, which can be most of them, give no value. Two sites that lead to one form count once, and a quantity is over those that have it in all its methods. The methods share their atoms, so they can agree on a difference that is only the sample's scatter."], "members": [{"member": "In:Ga:Zn = 2:0:1, cooled at 30 K/ps", "note": "Over 49 values, with a standard error of about 0.04. In 29, the form leaves a lasting rearrangement of the film. In 49, the form is of a sort that in HSE06 is almost never as stable as charge +1, except in Ga-rich films with no In. In 40, the form is shallow in r²SCAN, and may ionise in a larger cell. In 12, the form lies over another that a wider search found at its site. In 6, the form relaxes to another structure in HSE06.", "r²SCAN": -0.35, "HSE06": -0.42}, {"member": "In:Ga:Zn = 2:1:1, cooled at 10 K/ps", "note": "Over 45 values, with a standard error of about 0.05. In 29, the form is shallow in r²SCAN, and may ionise in a larger cell. In 24, the form leaves a lasting rearrangement of the film. In 45, the form is of a sort that in HSE06 is almost never as stable as charge +1, except in Ga-rich films with no In. In 7, the form lies over another that a wider search found at its site. In 7, the form relaxes to another structure in HSE06.", "HSE06": -0.46}, {"member": "In:Ga:Zn = 2:2:1, cooled at 10 K/ps", "note": "Over 40 values, with a standard error of about 0.04. In 13, the form is shallow in r²SCAN, and may ionise in a larger cell. In 40, the form is of a sort that in HSE06 is almost never as stable as charge +1, except in Ga-rich films with no In. In 15, the form leaves a lasting rearrangement of the film. In 9, the form lies over another that a wider search found at its site. In 5, the form relaxes to another structure in HSE06.", "HSE06": -0.44}, {"member": "In:Ga:Zn = 2:3:1, cooled at 10 K/ps", "note": "Over 33 values, with a standard error of about 0.06. In 15, the form is shallow in r²SCAN, and may ionise in a larger cell. In 6, the form lies over another that a wider search found at its site. In 33, the form is of a sort that in HSE06 is almost never as stable as charge +1, except in Ga-rich films with no In. In 12, the form leaves a lasting rearrangement of the film. In 2, the form relaxes to another structure in HSE06.", "r²SCAN": -0.5, "LAK": -0.51, "HSE06": -0.57}]}, {"quantity": "the mean over a film of the In 3d shift of the most changed metal within 4 Å at charge +1, with the hole, in eV", "methods_and_checks": ["Plane-wave PAW DFT in VASP 6.6.1, with the potentials In_d, Ga_d_GW, Zn, O and H, at 450 eV, in a periodic amorphous cell of about 72 metal atoms, made self-consistent at the one k-point (¼, ¼, ¼). Each run begins with a rough one in PBEsol, which in a charged cell gives a BRMIX warning, as it starts from neutral atoms. Every run is a single point at a structure that r²SCAN relaxed in our DFT code, in a cell that a learned potential had quenched. A defect's structure is a minimum from a search about one site. It needn't be the lowest there, nor its charge the stable one. The cell has one defect for about 100 O, and a uniform background cancels any charge. Its O are matched to the perfect film's by the least movement, which also names any vacant site, and a distance from the defect is from the nearest of that site and its H. r²SCAN and LAK are meta-GGAs, and HSE06 is a screened hybrid. A shift is a core electron's binding energy, as XPS sees it, less its element's mean in the perfect cell. An initial-state shift has no hole, and is that of the depth of r²SCAN's 1s level, for the metals too. A shift with the hole comes from the cost in total energy of taking an electron from one atom's O 1s, In 3d, Ga 2p or Zn 2p shell and out of the cell, while the valence electrons relax, without spin, and the atoms and the other core electrons are held. That cost less the 1s level's depth is set against its mean over eight O, or two atoms of that metal, drawn at random from the perfect cell, and the difference is added to the initial-state shift. A defect's cell is aligned with the perfect one on the levels of the half of the atoms that lie furthest from the defect. The atoms described are any hydroxyl's O, the nearest metal to any H on metal and, where electrons are trapped, the nearby metal or pair of metals whose spheres gain most s electrons in r²SCAN. Beside an H, those must also match the metals that hold the electrons in our DFT code. If that leaves no O or no metal, the most changed one is added, which is that within 4 Å whose 1s level the defect moves most, up or down. In, Ga and Zn count as bonded to O within 2.65, 2.35 and 2.5 Å, and to H within 2.45, 2.2 and 2.25, and H to O within 1.3. An initial-state shift can have the wrong sign beside a defect: in our first 450 or so defects, r²SCAN's hole added 0.4 to 1.0 eV at a hydroxyl, and took 0.3 to 1.0 eV from a metal with trapped electrons, 0.2 ± 0.1 from a hydride's metal and 0.1 ± 0.2 from an O beside a vacancy. Beside a charged defect that was alone, with no free carriers, the shifts would be roughly 0.2 eV higher for each positive charge and lower for each negative one, which can be 100% of them, and that isn't added. The few drawn atoms leave the zero of the shifts with a hole unsure by about 0.04 eV, or 8% of a shift of 0.5 eV. In five defects' cells, a cutoff of 600 eV or four k-points moved r²SCAN's shifts by at most 0.01 eV, or 2% of their mean size. Between gases, such shifts were within about 5% of those of PySCF with all electrons, though each metal had only two or three gases. No larger cell was tried, and no second code has repeated a film. Against hydroxyls' measured O 1s shifts in eight crystalline hydroxides and oxyhydroxides, r²SCAN's were 14% (0.16 eV) off on average, mostly too small, which passes our bar of 25%. LAK's and HSE06's were 12% off. In amorphous InGaZnO₄, ZnGa₂O₄ and ZnAl₂O₄, seven separations of O 1s from a metal's line, less the same in that metal's own oxide, were 92% (0.23 eV) off in r²SCAN, which misses that bar, though the sources themselves scatter by 0.1 to 0.3 eV. The shifts of metal–metal bonds in GaSe and InSe had the right sign and were 33% too small, but are too few for a test. No shift at a vacancy or a hydride was checked. Sites with no such form, which can be most of them, give no value. Two sites that lead to one form count once, and a quantity is over those that have it in all its methods. The methods share their atoms, so they can agree on a difference that is only the sample's scatter."], "members": [{"member": "In:Ga:Zn = 2:0:1, cooled at 30 K/ps", "note": "Over 18 values, with a standard error of about 0.05. In 6, the form leaves a lasting rearrangement of the film. In 3, the form lies over another that a wider search found at its site.", "r²SCAN": 0.08, "LAK": 0.08, "HSE06": 0.11}, {"member": "In:Ga:Zn = 2:1:1, cooled at 10 K/ps", "note": "Over 19 values, with a standard error of about 0.07. In 4, the form leaves a lasting rearrangement of the film. In 3, the form lies over another that a wider search found at its site."}, {"member": "In:Ga:Zn = 2:2:1, cooled at 10 K/ps", "note": "Over 11 values, with a standard error of about 0.09. In 5, the form leaves a lasting rearrangement of the film. In 3, the form lies over another that a wider search found at its site.", "r²SCAN": 0.25, "LAK": 0.24, "HSE06": 0.26}, {"member": "In:Ga:Zn = 2:3:1, cooled at 10 K/ps", "note": "Over 12 values, with a standard error of about 0.06. In 3, the form leaves a lasting rearrangement of the film. In 1, the form relaxes to another structure in HSE06. In 1, the form lies over another that a wider search found at its site.", "LAK": 0.16}]}, {"quantity": "the mean over a film of the In 3d shift of the nearest metal to an H on metal at charge −1, with the hole, in eV", "methods_and_checks": ["Plane-wave PAW DFT in VASP 6.6.1, with the potentials In_d, Ga_d_GW, Zn, O and H, at 450 eV, in a periodic amorphous cell of about 72 metal atoms, made self-consistent at the one k-point (¼, ¼, ¼). Each run begins with a rough one in PBEsol, which in a charged cell gives a BRMIX warning, as it starts from neutral atoms. Every run is a single point at a structure that r²SCAN relaxed in our DFT code, in a cell that a learned potential had quenched. A defect's structure is a minimum from a search about one site. It needn't be the lowest there, nor its charge the stable one. The cell has one defect for about 100 O, and a uniform background cancels any charge. Its O are matched to the perfect film's by the least movement, which also names any vacant site, and a distance from the defect is from the nearest of that site and its H. r²SCAN and LAK are meta-GGAs, and HSE06 is a screened hybrid. A shift is a core electron's binding energy, as XPS sees it, less its element's mean in the perfect cell. An initial-state shift has no hole, and is that of the depth of r²SCAN's 1s level, for the metals too. A shift with the hole comes from the cost in total energy of taking an electron from one atom's O 1s, In 3d, Ga 2p or Zn 2p shell and out of the cell, while the valence electrons relax, without spin, and the atoms and the other core electrons are held. That cost less the 1s level's depth is set against its mean over eight O, or two atoms of that metal, drawn at random from the perfect cell, and the difference is added to the initial-state shift. A defect's cell is aligned with the perfect one on the levels of the half of the atoms that lie furthest from the defect. The atoms described are any hydroxyl's O, the nearest metal to any H on metal and, where electrons are trapped, the nearby metal or pair of metals whose spheres gain most s electrons in r²SCAN. Beside an H, those must also match the metals that hold the electrons in our DFT code. If that leaves no O or no metal, the most changed one is added, which is that within 4 Å whose 1s level the defect moves most, up or down. In, Ga and Zn count as bonded to O within 2.65, 2.35 and 2.5 Å, and to H within 2.45, 2.2 and 2.25, and H to O within 1.3. An initial-state shift can have the wrong sign beside a defect: in our first 450 or so defects, r²SCAN's hole added 0.4 to 1.0 eV at a hydroxyl, and took 0.3 to 1.0 eV from a metal with trapped electrons, 0.2 ± 0.1 from a hydride's metal and 0.1 ± 0.2 from an O beside a vacancy. Beside a charged defect that was alone, with no free carriers, the shifts would be roughly 0.2 eV higher for each positive charge and lower for each negative one, which can be 100% of them, and that isn't added. The few drawn atoms leave the zero of the shifts with a hole unsure by about 0.04 eV, or 8% of a shift of 0.5 eV. In five defects' cells, a cutoff of 600 eV or four k-points moved r²SCAN's shifts by at most 0.01 eV, or 2% of their mean size. Between gases, such shifts were within about 5% of those of PySCF with all electrons, though each metal had only two or three gases. No larger cell was tried, and no second code has repeated a film. Against hydroxyls' measured O 1s shifts in eight crystalline hydroxides and oxyhydroxides, r²SCAN's were 14% (0.16 eV) off on average, mostly too small, which passes our bar of 25%. LAK's and HSE06's were 12% off. In amorphous InGaZnO₄, ZnGa₂O₄ and ZnAl₂O₄, seven separations of O 1s from a metal's line, less the same in that metal's own oxide, were 92% (0.23 eV) off in r²SCAN, which misses that bar, though the sources themselves scatter by 0.1 to 0.3 eV. The shifts of metal–metal bonds in GaSe and InSe had the right sign and were 33% too small, but are too few for a test. No shift at a vacancy or a hydride was checked. Sites with no such form, which can be most of them, give no value. Two sites that lead to one form count once, and a quantity is over those that have it in all its methods. The methods share their atoms, so they can agree on a difference that is only the sample's scatter."], "members": [{"member": "In:Ga:Zn = 2:0:1, cooled at 30 K/ps", "note": "Over 17 values, with a standard error of about 0.04. In 17, the form is of a sort that usually isn't the lowest at this charge. In 2, the form relaxes to another structure in HSE06. In 6, the form leaves a lasting rearrangement of the film.", "r²SCAN": -0.08, "LAK": -0.09, "HSE06": -0.09}, {"member": "In:Ga:Zn = 2:1:1, cooled at 10 K/ps", "note": "Over 14 values, with a standard error of about 0.06. In 4, the form leaves a lasting rearrangement of the film. In 14, the form is of a sort that usually isn't the lowest at this charge. In 1, the form relaxes to another structure in HSE06."}, {"member": "In:Ga:Zn = 2:2:1, cooled at 10 K/ps", "note": "Over 15 values, with a standard error of about 0.07. In 15, the form is of a sort that usually isn't the lowest at this charge. In 5, the form leaves a lasting rearrangement of the film. In 1, the form relaxes to another structure in HSE06."}, {"member": "In:Ga:Zn = 2:3:1, cooled at 10 K/ps", "note": "Over 11 values, with a standard error of about 0.11. In 11, the form is of a sort that usually isn't the lowest at this charge. In 5, the form leaves a lasting rearrangement of the film. In 2, the form relaxes to another structure in HSE06. In 1, the form lies over another that a wider search found at its site.", "r²SCAN": -0.08, "LAK": -0.09, "HSE06": -0.08}]}, {"quantity": "the mean over a film of the O 1s shift of a hydroxyl's O at charge +1, with the hole, in eV", "methods_and_checks": ["Plane-wave PAW DFT in VASP 6.6.1, with the potentials In_d, Ga_d_GW, Zn, O and H, at 450 eV, in a periodic amorphous cell of about 72 metal atoms, made self-consistent at the one k-point (¼, ¼, ¼). Each run begins with a rough one in PBEsol, which in a charged cell gives a BRMIX warning, as it starts from neutral atoms. Every run is a single point at a structure that r²SCAN relaxed in our DFT code, in a cell that a learned potential had quenched. A defect's structure is a minimum from a search about one site. It needn't be the lowest there, nor its charge the stable one. The cell has one defect for about 100 O, and a uniform background cancels any charge. Its O are matched to the perfect film's by the least movement, which also names any vacant site, and a distance from the defect is from the nearest of that site and its H. r²SCAN and LAK are meta-GGAs, and HSE06 is a screened hybrid. A shift is a core electron's binding energy, as XPS sees it, less its element's mean in the perfect cell. An initial-state shift has no hole, and is that of the depth of r²SCAN's 1s level, for the metals too. A shift with the hole comes from the cost in total energy of taking an electron from one atom's O 1s, In 3d, Ga 2p or Zn 2p shell and out of the cell, while the valence electrons relax, without spin, and the atoms and the other core electrons are held. That cost less the 1s level's depth is set against its mean over eight O, or two atoms of that metal, drawn at random from the perfect cell, and the difference is added to the initial-state shift. A defect's cell is aligned with the perfect one on the levels of the half of the atoms that lie furthest from the defect. The atoms described are any hydroxyl's O, the nearest metal to any H on metal and, where electrons are trapped, the nearby metal or pair of metals whose spheres gain most s electrons in r²SCAN. Beside an H, those must also match the metals that hold the electrons in our DFT code. If that leaves no O or no metal, the most changed one is added, which is that within 4 Å whose 1s level the defect moves most, up or down. In, Ga and Zn count as bonded to O within 2.65, 2.35 and 2.5 Å, and to H within 2.45, 2.2 and 2.25, and H to O within 1.3. An initial-state shift can have the wrong sign beside a defect: in our first 450 or so defects, r²SCAN's hole added 0.4 to 1.0 eV at a hydroxyl, and took 0.3 to 1.0 eV from a metal with trapped electrons, 0.2 ± 0.1 from a hydride's metal and 0.1 ± 0.2 from an O beside a vacancy. Beside a charged defect that was alone, with no free carriers, the shifts would be roughly 0.2 eV higher for each positive charge and lower for each negative one, which can be 100% of them, and that isn't added. The few drawn atoms leave the zero of the shifts with a hole unsure by about 0.04 eV, or 8% of a shift of 0.5 eV. In five defects' cells, a cutoff of 600 eV or four k-points moved r²SCAN's shifts by at most 0.01 eV, or 2% of their mean size. Between gases, such shifts were within about 5% of those of PySCF with all electrons, though each metal had only two or three gases. No larger cell was tried, and no second code has repeated a film. Against hydroxyls' measured O 1s shifts in eight crystalline hydroxides and oxyhydroxides, r²SCAN's were 14% (0.16 eV) off on average, mostly too small, which passes our bar of 25%. LAK's and HSE06's were 12% off. In amorphous InGaZnO₄, ZnGa₂O₄ and ZnAl₂O₄, seven separations of O 1s from a metal's line, less the same in that metal's own oxide, were 92% (0.23 eV) off in r²SCAN, which misses that bar, though the sources themselves scatter by 0.1 to 0.3 eV. The shifts of metal–metal bonds in GaSe and InSe had the right sign and were 33% too small, but are too few for a test. No shift at a vacancy or a hydride was checked. Sites with no such form, which can be most of them, give no value. Two sites that lead to one form count once, and a quantity is over those that have it in all its methods. The methods share their atoms, so they can agree on a difference that is only the sample's scatter."], "members": [{"member": "In:Ga:Zn = 2:0:1, cooled at 30 K/ps", "note": "Over 32 values, with a standard error of about 0.06. In 10, the form leaves a lasting rearrangement of the film. In 4, the form lies over another that a wider search found at its site. In 2, the form relaxes to another structure in HSE06.", "r²SCAN": 1.52, "LAK": 1.67, "HSE06": 1.53}, {"member": "In:Ga:Zn = 2:1:1, cooled at 10 K/ps", "note": "Over 33 values, with a standard error of about 0.07. In 7, the form leaves a lasting rearrangement of the film. In 1, the form relaxes to another structure in HSE06. In 4, the form lies over another that a wider search found at its site.", "r²SCAN": 1.61, "LAK": 1.74, "HSE06": 1.63}, {"member": "In:Ga:Zn = 2:2:1, cooled at 10 K/ps", "note": "Over 33 values, with a standard error of about 0.07. In 10, the form leaves a lasting rearrangement of the film. In 3, the form lies over another that a wider search found at its site.", "r²SCAN": 1.37, "LAK": 1.5, "HSE06": 1.38}, {"member": "In:Ga:Zn = 2:3:1, cooled at 10 K/ps", "note": "Over 34 values, with a standard error of about 0.06. In 9, the form leaves a lasting rearrangement of the film. In 4, the form lies over another that a wider search found at its site. In 1, the form relaxes to another structure in HSE06.", "r²SCAN": 1.38, "LAK": 1.51, "HSE06": 1.39}], "agreement": {"margin": 0.1, "all methods": {"on_each_member's_sign": {"agree": 4, "disagree": 0}, "on_each_pair's_order": {"agree": 4, "disagree": 0, "too_close_to_tell": 2}}, "LAK against r²SCAN": {"on_each_member's_sign": {"agree": 4, "disagree": 0}, "on_each_pair's_order": {"agree": 4, "disagree": 0, "too_close_to_tell": 2}, "mean_difference": 0.135, "mean_absolute_difference_as_percent_of_the_mean_size": 9.2, "mean_absolute_difference_in_changes_between_members_as_percent_of_their_mean_size": 7.0}, "HSE06 against r²SCAN": {"on_each_member's_sign": {"agree": 4, "disagree": 0}, "on_each_pair's_order": {"agree": 4, "disagree": 0, "too_close_to_tell": 2}, "mean_difference": 0.0125, "mean_absolute_difference_as_percent_of_the_mean_size": 0.9, "mean_absolute_difference_in_changes_between_members_as_percent_of_their_mean_size": 3.5}}}, {"quantity": "the mean over a film of the O 1s shift of a hydroxyl's O at charge −1 (with two electrons trapped on metals), with the hole, in eV", "methods_and_checks": ["Plane-wave PAW DFT in VASP 6.6.1, with the potentials In_d, Ga_d_GW, Zn, O and H, at 450 eV, in a periodic amorphous cell of about 72 metal atoms, made self-consistent at the one k-point (¼, ¼, ¼). Each run begins with a rough one in PBEsol, which in a charged cell gives a BRMIX warning, as it starts from neutral atoms. Every run is a single point at a structure that r²SCAN relaxed in our DFT code, in a cell that a learned potential had quenched. A defect's structure is a minimum from a search about one site. It needn't be the lowest there, nor its charge the stable one. The cell has one defect for about 100 O, and a uniform background cancels any charge. Its O are matched to the perfect film's by the least movement, which also names any vacant site, and a distance from the defect is from the nearest of that site and its H. r²SCAN and LAK are meta-GGAs, and HSE06 is a screened hybrid. A shift is a core electron's binding energy, as XPS sees it, less its element's mean in the perfect cell. An initial-state shift has no hole, and is that of the depth of r²SCAN's 1s level, for the metals too. A shift with the hole comes from the cost in total energy of taking an electron from one atom's O 1s, In 3d, Ga 2p or Zn 2p shell and out of the cell, while the valence electrons relax, without spin, and the atoms and the other core electrons are held. That cost less the 1s level's depth is set against its mean over eight O, or two atoms of that metal, drawn at random from the perfect cell, and the difference is added to the initial-state shift. A defect's cell is aligned with the perfect one on the levels of the half of the atoms that lie furthest from the defect. The atoms described are any hydroxyl's O, the nearest metal to any H on metal and, where electrons are trapped, the nearby metal or pair of metals whose spheres gain most s electrons in r²SCAN. Beside an H, those must also match the metals that hold the electrons in our DFT code. If that leaves no O or no metal, the most changed one is added, which is that within 4 Å whose 1s level the defect moves most, up or down. In, Ga and Zn count as bonded to O within 2.65, 2.35 and 2.5 Å, and to H within 2.45, 2.2 and 2.25, and H to O within 1.3. An initial-state shift can have the wrong sign beside a defect: in our first 450 or so defects, r²SCAN's hole added 0.4 to 1.0 eV at a hydroxyl, and took 0.3 to 1.0 eV from a metal with trapped electrons, 0.2 ± 0.1 from a hydride's metal and 0.1 ± 0.2 from an O beside a vacancy. Beside a charged defect that was alone, with no free carriers, the shifts would be roughly 0.2 eV higher for each positive charge and lower for each negative one, which can be 100% of them, and that isn't added. The few drawn atoms leave the zero of the shifts with a hole unsure by about 0.04 eV, or 8% of a shift of 0.5 eV. In five defects' cells, a cutoff of 600 eV or four k-points moved r²SCAN's shifts by at most 0.01 eV, or 2% of their mean size. Between gases, such shifts were within about 5% of those of PySCF with all electrons, though each metal had only two or three gases. No larger cell was tried, and no second code has repeated a film. Against hydroxyls' measured O 1s shifts in eight crystalline hydroxides and oxyhydroxides, r²SCAN's were 14% (0.16 eV) off on average, mostly too small, which passes our bar of 25%. LAK's and HSE06's were 12% off. In amorphous InGaZnO₄, ZnGa₂O₄ and ZnAl₂O₄, seven separations of O 1s from a metal's line, less the same in that metal's own oxide, were 92% (0.23 eV) off in r²SCAN, which misses that bar, though the sources themselves scatter by 0.1 to 0.3 eV. The shifts of metal–metal bonds in GaSe and InSe had the right sign and were 33% too small, but are too few for a test. No shift at a vacancy or a hydride was checked. Sites with no such form, which can be most of them, give no value. Two sites that lead to one form count once, and a quantity is over those that have it in all its methods. The methods share their atoms, so they can agree on a difference that is only the sample's scatter."], "members": [{"member": "In:Ga:Zn = 2:0:1, cooled at 30 K/ps", "note": "Over 33 values, with a standard error of about 0.06. In 18, the form leaves a lasting rearrangement of the film. In 33, the form is of a sort that in HSE06 is almost never as stable as charge +1, except in Ga-rich films with no In. In 28, the form is shallow in r²SCAN, and may ionise in a larger cell. In 8, the form lies over another that a wider search found at its site. In 4, the form relaxes to another structure in HSE06.", "r²SCAN": 1.13, "LAK": 1.24, "HSE06": 1.1}, {"member": "In:Ga:Zn = 2:1:1, cooled at 10 K/ps", "note": "Over 33 values, with a standard error of about 0.10. In 20, the form is shallow in r²SCAN, and may ionise in a larger cell. In 17, the form leaves a lasting rearrangement of the film. In 33, the form is of a sort that in HSE06 is almost never as stable as charge +1, except in Ga-rich films with no In. In 5, the form lies over another that a wider search found at its site. In 5, the form relaxes to another structure in HSE06.", "r²SCAN": 1.11, "LAK": 1.22, "HSE06": 1.09}, {"member": "In:Ga:Zn = 2:2:1, cooled at 10 K/ps", "note": "Over 33 values, with a standard error of about 0.09. In 10, the form is shallow in r²SCAN, and may ionise in a larger cell. In 33, the form is of a sort that in HSE06 is almost never as stable as charge +1, except in Ga-rich films with no In. In 14, the form leaves a lasting rearrangement of the film. In 7, the form lies over another that a wider search found at its site. In 4, the form relaxes to another structure in HSE06.", "r²SCAN": 0.98, "LAK": 1.09, "HSE06": 0.97}, {"member": "In:Ga:Zn = 2:3:1, cooled at 10 K/ps", "note": "Over 34 values, with a standard error of about 0.09. In 14, the form is shallow in r²SCAN, and may ionise in a larger cell. In 7, the form lies over another that a wider search found at its site. In 34, the form is of a sort that in HSE06 is almost never as stable as charge +1, except in Ga-rich films with no In. In 14, the form leaves a lasting rearrangement of the film. In 2, the form relaxes to another structure in HSE06.", "r²SCAN": 0.91, "LAK": 1.01, "HSE06": 0.89}], "agreement": {"margin": 0.14, "all methods": {"on_each_member's_sign": {"agree": 4, "disagree": 0}, "on_each_pair's_order": {"agree": 2, "disagree": 0, "too_close_to_tell": 4}}, "LAK against r²SCAN": {"on_each_member's_sign": {"agree": 4, "disagree": 0}, "on_each_pair's_order": {"agree": 3, "disagree": 0, "too_close_to_tell": 3}, "mean_difference": 0.108, "mean_absolute_difference_as_percent_of_the_mean_size": 10.4, "mean_absolute_difference_in_changes_between_members_as_percent_of_their_mean_size": null}, "HSE06 against r²SCAN": {"on_each_member's_sign": {"agree": 4, "disagree": 0}, "on_each_pair's_order": {"agree": 2, "disagree": 0, "too_close_to_tell": 4}, "mean_difference": -0.02, "mean_absolute_difference_as_percent_of_the_mean_size": 1.9, "mean_absolute_difference_in_changes_between_members_as_percent_of_their_mean_size": null}}}, {"quantity": "the mean over a film of the O 1s shift of the most changed O within 4 Å at charge −1, with the hole, in eV", "methods_and_checks": ["Plane-wave PAW DFT in VASP 6.6.1, with the potentials In_d, Ga_d_GW, Zn, O and H, at 450 eV, in a periodic amorphous cell of about 72 metal atoms, made self-consistent at the one k-point (¼, ¼, ¼). Each run begins with a rough one in PBEsol, which in a charged cell gives a BRMIX warning, as it starts from neutral atoms. Every run is a single point at a structure that r²SCAN relaxed in our DFT code, in a cell that a learned potential had quenched. A defect's structure is a minimum from a search about one site. It needn't be the lowest there, nor its charge the stable one. The cell has one defect for about 100 O, and a uniform background cancels any charge. Its O are matched to the perfect film's by the least movement, which also names any vacant site, and a distance from the defect is from the nearest of that site and its H. r²SCAN and LAK are meta-GGAs, and HSE06 is a screened hybrid. A shift is a core electron's binding energy, as XPS sees it, less its element's mean in the perfect cell. An initial-state shift has no hole, and is that of the depth of r²SCAN's 1s level, for the metals too. A shift with the hole comes from the cost in total energy of taking an electron from one atom's O 1s, In 3d, Ga 2p or Zn 2p shell and out of the cell, while the valence electrons relax, without spin, and the atoms and the other core electrons are held. That cost less the 1s level's depth is set against its mean over eight O, or two atoms of that metal, drawn at random from the perfect cell, and the difference is added to the initial-state shift. A defect's cell is aligned with the perfect one on the levels of the half of the atoms that lie furthest from the defect. The atoms described are any hydroxyl's O, the nearest metal to any H on metal and, where electrons are trapped, the nearby metal or pair of metals whose spheres gain most s electrons in r²SCAN. Beside an H, those must also match the metals that hold the electrons in our DFT code. If that leaves no O or no metal, the most changed one is added, which is that within 4 Å whose 1s level the defect moves most, up or down. In, Ga and Zn count as bonded to O within 2.65, 2.35 and 2.5 Å, and to H within 2.45, 2.2 and 2.25, and H to O within 1.3. An initial-state shift can have the wrong sign beside a defect: in our first 450 or so defects, r²SCAN's hole added 0.4 to 1.0 eV at a hydroxyl, and took 0.3 to 1.0 eV from a metal with trapped electrons, 0.2 ± 0.1 from a hydride's metal and 0.1 ± 0.2 from an O beside a vacancy. Beside a charged defect that was alone, with no free carriers, the shifts would be roughly 0.2 eV higher for each positive charge and lower for each negative one, which can be 100% of them, and that isn't added. The few drawn atoms leave the zero of the shifts with a hole unsure by about 0.04 eV, or 8% of a shift of 0.5 eV. In five defects' cells, a cutoff of 600 eV or four k-points moved r²SCAN's shifts by at most 0.01 eV, or 2% of their mean size. Between gases, such shifts were within about 5% of those of PySCF with all electrons, though each metal had only two or three gases. No larger cell was tried, and no second code has repeated a film. Against hydroxyls' measured O 1s shifts in eight crystalline hydroxides and oxyhydroxides, r²SCAN's were 14% (0.16 eV) off on average, mostly too small, which passes our bar of 25%. LAK's and HSE06's were 12% off. In amorphous InGaZnO₄, ZnGa₂O₄ and ZnAl₂O₄, seven separations of O 1s from a metal's line, less the same in that metal's own oxide, were 92% (0.23 eV) off in r²SCAN, which misses that bar, though the sources themselves scatter by 0.1 to 0.3 eV. The shifts of metal–metal bonds in GaSe and InSe had the right sign and were 33% too small, but are too few for a test. No shift at a vacancy or a hydride was checked. Sites with no such form, which can be most of them, give no value. Two sites that lead to one form count once, and a quantity is over those that have it in all its methods. The methods share their atoms, so they can agree on a difference that is only the sample's scatter."], "members": [{"member": "In:Ga:Zn = 2:0:1, cooled at 30 K/ps", "note": "Over 33 values, with a standard error of about 0.07. In 33, the form is of a sort that usually isn't the lowest at this charge. In 1, the form lies over another that a wider search found at its site. In 2, the form relaxes to another structure in HSE06. In 10, the form leaves a lasting rearrangement of the film. In 1, the form is shallow in r²SCAN, and may ionise in a larger cell.", "r²SCAN": -0.32, "LAK": -0.33, "HSE06": -0.35}, {"member": "In:Ga:Zn = 2:1:1, cooled at 10 K/ps", "note": "Over 32 values, with a standard error of about 0.07. In 9, the form leaves a lasting rearrangement of the film. In 32, the form is of a sort that usually isn't the lowest at this charge. In 1, the form relaxes to another structure in HSE06.", "LAK": -0.4}, {"member": "In:Ga:Zn = 2:2:1, cooled at 10 K/ps", "note": "Over 32 values, with a standard error of about 0.08. In 32, the form is of a sort that usually isn't the lowest at this charge. In 12, the form leaves a lasting rearrangement of the film. In 1, the form relaxes to another structure in HSE06."}, {"member": "In:Ga:Zn = 2:3:1, cooled at 10 K/ps", "note": "Over 32 values, with a standard error of about 0.07. In 32, the form is of a sort that usually isn't the lowest at this charge. In 15, the form leaves a lasting rearrangement of the film. In 2, the form relaxes to another structure in HSE06. In 1, the form lies over another that a wider search found at its site.", "r²SCAN": -0.33, "LAK": -0.33, "HSE06": -0.34}]}, {"quantity": "the mean over a film of the Zn 2p shift of a metal with a share of the trapped electrons at charge −1 (with two electrons trapped on metals), with the hole, in eV", "methods_and_checks": ["Plane-wave PAW DFT in VASP 6.6.1, with the potentials In_d, Ga_d_GW, Zn, O and H, at 450 eV, in a periodic amorphous cell of about 72 metal atoms, made self-consistent at the one k-point (¼, ¼, ¼). Each run begins with a rough one in PBEsol, which in a charged cell gives a BRMIX warning, as it starts from neutral atoms. Every run is a single point at a structure that r²SCAN relaxed in our DFT code, in a cell that a learned potential had quenched. A defect's structure is a minimum from a search about one site. It needn't be the lowest there, nor its charge the stable one. The cell has one defect for about 100 O, and a uniform background cancels any charge. Its O are matched to the perfect film's by the least movement, which also names any vacant site, and a distance from the defect is from the nearest of that site and its H. r²SCAN and LAK are meta-GGAs, and HSE06 is a screened hybrid. A shift is a core electron's binding energy, as XPS sees it, less its element's mean in the perfect cell. An initial-state shift has no hole, and is that of the depth of r²SCAN's 1s level, for the metals too. A shift with the hole comes from the cost in total energy of taking an electron from one atom's O 1s, In 3d, Ga 2p or Zn 2p shell and out of the cell, while the valence electrons relax, without spin, and the atoms and the other core electrons are held. That cost less the 1s level's depth is set against its mean over eight O, or two atoms of that metal, drawn at random from the perfect cell, and the difference is added to the initial-state shift. A defect's cell is aligned with the perfect one on the levels of the half of the atoms that lie furthest from the defect. The atoms described are any hydroxyl's O, the nearest metal to any H on metal and, where electrons are trapped, the nearby metal or pair of metals whose spheres gain most s electrons in r²SCAN. Beside an H, those must also match the metals that hold the electrons in our DFT code. If that leaves no O or no metal, the most changed one is added, which is that within 4 Å whose 1s level the defect moves most, up or down. In, Ga and Zn count as bonded to O within 2.65, 2.35 and 2.5 Å, and to H within 2.45, 2.2 and 2.25, and H to O within 1.3. An initial-state shift can have the wrong sign beside a defect: in our first 450 or so defects, r²SCAN's hole added 0.4 to 1.0 eV at a hydroxyl, and took 0.3 to 1.0 eV from a metal with trapped electrons, 0.2 ± 0.1 from a hydride's metal and 0.1 ± 0.2 from an O beside a vacancy. Beside a charged defect that was alone, with no free carriers, the shifts would be roughly 0.2 eV higher for each positive charge and lower for each negative one, which can be 100% of them, and that isn't added. The few drawn atoms leave the zero of the shifts with a hole unsure by about 0.04 eV, or 8% of a shift of 0.5 eV. In five defects' cells, a cutoff of 600 eV or four k-points moved r²SCAN's shifts by at most 0.01 eV, or 2% of their mean size. Between gases, such shifts were within about 5% of those of PySCF with all electrons, though each metal had only two or three gases. No larger cell was tried, and no second code has repeated a film. Against hydroxyls' measured O 1s shifts in eight crystalline hydroxides and oxyhydroxides, r²SCAN's were 14% (0.16 eV) off on average, mostly too small, which passes our bar of 25%. LAK's and HSE06's were 12% off. In amorphous InGaZnO₄, ZnGa₂O₄ and ZnAl₂O₄, seven separations of O 1s from a metal's line, less the same in that metal's own oxide, were 92% (0.23 eV) off in r²SCAN, which misses that bar, though the sources themselves scatter by 0.1 to 0.3 eV. The shifts of metal–metal bonds in GaSe and InSe had the right sign and were 33% too small, but are too few for a test. No shift at a vacancy or a hydride was checked. Sites with no such form, which can be most of them, give no value. Two sites that lead to one form count once, and a quantity is over those that have it in all its methods. The methods share their atoms, so they can agree on a difference that is only the sample's scatter."], "members": [{"member": "In:Ga:Zn = 2:0:1, cooled at 30 K/ps", "note": "Over 6 values, with a standard error of about 0.11. In 5, the form is shallow in r²SCAN, and may ionise in a larger cell. In 3, the form leaves a lasting rearrangement of the film. In 6, the form is of a sort that in HSE06 is almost never as stable as charge +1, except in Ga-rich films with no In. In 1, the form relaxes to another structure in HSE06. In 1, the form lies over another that a wider search found at its site.", "r²SCAN": -0.07, "HSE06": -0.14}, {"member": "In:Ga:Zn = 2:2:1, cooled at 10 K/ps", "note": "Over 6 values, with a standard error of about 0.03. In 3, the form leaves a lasting rearrangement of the film. In 6, the form is of a sort that in HSE06 is almost never as stable as charge +1, except in Ga-rich films with no In. In 3, the form is shallow in r²SCAN, and may ionise in a larger cell. In 1, the form lies over another that a wider search found at its site. In 1, the form relaxes to another structure in HSE06.", "r²SCAN": -0.2, "LAK": -0.27, "HSE06": -0.27}, {"member": "In:Ga:Zn = 2:3:1, cooled at 10 K/ps", "note": "Over 4 values, with a standard error of about 0.21. In 2, the form is shallow in r²SCAN, and may ionise in a larger cell. In 4, the form is of a sort that in HSE06 is almost never as stable as charge +1, except in Ga-rich films with no In. In 2, the form leaves a lasting rearrangement of the film. In 1, the form lies over another that a wider search found at its site.", "LAK": -0.46, "HSE06": -0.46}]}, {"quantity": "the mean over a film of the Zn 2p shift of the most changed metal within 4 Å at charge +1, with the hole, in eV", "methods_and_checks": ["Plane-wave PAW DFT in VASP 6.6.1, with the potentials In_d, Ga_d_GW, Zn, O and H, at 450 eV, in a periodic amorphous cell of about 72 metal atoms, made self-consistent at the one k-point (¼, ¼, ¼). Each run begins with a rough one in PBEsol, which in a charged cell gives a BRMIX warning, as it starts from neutral atoms. Every run is a single point at a structure that r²SCAN relaxed in our DFT code, in a cell that a learned potential had quenched. A defect's structure is a minimum from a search about one site. It needn't be the lowest there, nor its charge the stable one. The cell has one defect for about 100 O, and a uniform background cancels any charge. Its O are matched to the perfect film's by the least movement, which also names any vacant site, and a distance from the defect is from the nearest of that site and its H. r²SCAN and LAK are meta-GGAs, and HSE06 is a screened hybrid. A shift is a core electron's binding energy, as XPS sees it, less its element's mean in the perfect cell. An initial-state shift has no hole, and is that of the depth of r²SCAN's 1s level, for the metals too. A shift with the hole comes from the cost in total energy of taking an electron from one atom's O 1s, In 3d, Ga 2p or Zn 2p shell and out of the cell, while the valence electrons relax, without spin, and the atoms and the other core electrons are held. That cost less the 1s level's depth is set against its mean over eight O, or two atoms of that metal, drawn at random from the perfect cell, and the difference is added to the initial-state shift. A defect's cell is aligned with the perfect one on the levels of the half of the atoms that lie furthest from the defect. The atoms described are any hydroxyl's O, the nearest metal to any H on metal and, where electrons are trapped, the nearby metal or pair of metals whose spheres gain most s electrons in r²SCAN. Beside an H, those must also match the metals that hold the electrons in our DFT code. If that leaves no O or no metal, the most changed one is added, which is that within 4 Å whose 1s level the defect moves most, up or down. In, Ga and Zn count as bonded to O within 2.65, 2.35 and 2.5 Å, and to H within 2.45, 2.2 and 2.25, and H to O within 1.3. An initial-state shift can have the wrong sign beside a defect: in our first 450 or so defects, r²SCAN's hole added 0.4 to 1.0 eV at a hydroxyl, and took 0.3 to 1.0 eV from a metal with trapped electrons, 0.2 ± 0.1 from a hydride's metal and 0.1 ± 0.2 from an O beside a vacancy. Beside a charged defect that was alone, with no free carriers, the shifts would be roughly 0.2 eV higher for each positive charge and lower for each negative one, which can be 100% of them, and that isn't added. The few drawn atoms leave the zero of the shifts with a hole unsure by about 0.04 eV, or 8% of a shift of 0.5 eV. In five defects' cells, a cutoff of 600 eV or four k-points moved r²SCAN's shifts by at most 0.01 eV, or 2% of their mean size. Between gases, such shifts were within about 5% of those of PySCF with all electrons, though each metal had only two or three gases. No larger cell was tried, and no second code has repeated a film. Against hydroxyls' measured O 1s shifts in eight crystalline hydroxides and oxyhydroxides, r²SCAN's were 14% (0.16 eV) off on average, mostly too small, which passes our bar of 25%. LAK's and HSE06's were 12% off. In amorphous InGaZnO₄, ZnGa₂O₄ and ZnAl₂O₄, seven separations of O 1s from a metal's line, less the same in that metal's own oxide, were 92% (0.23 eV) off in r²SCAN, which misses that bar, though the sources themselves scatter by 0.1 to 0.3 eV. The shifts of metal–metal bonds in GaSe and InSe had the right sign and were 33% too small, but are too few for a test. No shift at a vacancy or a hydride was checked. Sites with no such form, which can be most of them, give no value. Two sites that lead to one form count once, and a quantity is over those that have it in all its methods. The methods share their atoms, so they can agree on a difference that is only the sample's scatter."], "members": [{"member": "In:Ga:Zn = 2:0:1, cooled at 30 K/ps", "note": "Over 14 values, with a standard error of about 0.06. In 4, the form leaves a lasting rearrangement of the film. In 1, the form lies over another that a wider search found at its site. In 2, the form relaxes to another structure in HSE06.", "r²SCAN": 0.36}, {"member": "In:Ga:Zn = 2:1:1, cooled at 10 K/ps", "note": "Over 7 values, with a standard error of about 0.09. In 2, the form leaves a lasting rearrangement of the film. In 1, the form relaxes to another structure in HSE06.", "r²SCAN": 0.23, "LAK": 0.24, "HSE06": 0.25}, {"member": "In:Ga:Zn = 2:2:1, cooled at 10 K/ps", "note": "Over 11 values, with a standard error of about 0.09. In 2, the form leaves a lasting rearrangement of the film.", "r²SCAN": 0.16, "LAK": 0.14}]}, {"quantity": "the mean over a film of the Zn 2p shift of the nearest metal to an H on metal at charge −1, with the hole, in eV", "methods_and_checks": ["Plane-wave PAW DFT in VASP 6.6.1, with the potentials In_d, Ga_d_GW, Zn, O and H, at 450 eV, in a periodic amorphous cell of about 72 metal atoms, made self-consistent at the one k-point (¼, ¼, ¼). Each run begins with a rough one in PBEsol, which in a charged cell gives a BRMIX warning, as it starts from neutral atoms. Every run is a single point at a structure that r²SCAN relaxed in our DFT code, in a cell that a learned potential had quenched. A defect's structure is a minimum from a search about one site. It needn't be the lowest there, nor its charge the stable one. The cell has one defect for about 100 O, and a uniform background cancels any charge. Its O are matched to the perfect film's by the least movement, which also names any vacant site, and a distance from the defect is from the nearest of that site and its H. r²SCAN and LAK are meta-GGAs, and HSE06 is a screened hybrid. A shift is a core electron's binding energy, as XPS sees it, less its element's mean in the perfect cell. An initial-state shift has no hole, and is that of the depth of r²SCAN's 1s level, for the metals too. A shift with the hole comes from the cost in total energy of taking an electron from one atom's O 1s, In 3d, Ga 2p or Zn 2p shell and out of the cell, while the valence electrons relax, without spin, and the atoms and the other core electrons are held. That cost less the 1s level's depth is set against its mean over eight O, or two atoms of that metal, drawn at random from the perfect cell, and the difference is added to the initial-state shift. A defect's cell is aligned with the perfect one on the levels of the half of the atoms that lie furthest from the defect. The atoms described are any hydroxyl's O, the nearest metal to any H on metal and, where electrons are trapped, the nearby metal or pair of metals whose spheres gain most s electrons in r²SCAN. Beside an H, those must also match the metals that hold the electrons in our DFT code. If that leaves no O or no metal, the most changed one is added, which is that within 4 Å whose 1s level the defect moves most, up or down. In, Ga and Zn count as bonded to O within 2.65, 2.35 and 2.5 Å, and to H within 2.45, 2.2 and 2.25, and H to O within 1.3. An initial-state shift can have the wrong sign beside a defect: in our first 450 or so defects, r²SCAN's hole added 0.4 to 1.0 eV at a hydroxyl, and took 0.3 to 1.0 eV from a metal with trapped electrons, 0.2 ± 0.1 from a hydride's metal and 0.1 ± 0.2 from an O beside a vacancy. Beside a charged defect that was alone, with no free carriers, the shifts would be roughly 0.2 eV higher for each positive charge and lower for each negative one, which can be 100% of them, and that isn't added. The few drawn atoms leave the zero of the shifts with a hole unsure by about 0.04 eV, or 8% of a shift of 0.5 eV. In five defects' cells, a cutoff of 600 eV or four k-points moved r²SCAN's shifts by at most 0.01 eV, or 2% of their mean size. Between gases, such shifts were within about 5% of those of PySCF with all electrons, though each metal had only two or three gases. No larger cell was tried, and no second code has repeated a film. Against hydroxyls' measured O 1s shifts in eight crystalline hydroxides and oxyhydroxides, r²SCAN's were 14% (0.16 eV) off on average, mostly too small, which passes our bar of 25%. LAK's and HSE06's were 12% off. In amorphous InGaZnO₄, ZnGa₂O₄ and ZnAl₂O₄, seven separations of O 1s from a metal's line, less the same in that metal's own oxide, were 92% (0.23 eV) off in r²SCAN, which misses that bar, though the sources themselves scatter by 0.1 to 0.3 eV. The shifts of metal–metal bonds in GaSe and InSe had the right sign and were 33% too small, but are too few for a test. No shift at a vacancy or a hydride was checked. Sites with no such form, which can be most of them, give no value. Two sites that lead to one form count once, and a quantity is over those that have it in all its methods. The methods share their atoms, so they can agree on a difference that is only the sample's scatter."], "members": [{"member": "In:Ga:Zn = 2:0:1, cooled at 30 K/ps", "note": "Over 16 values, with a standard error of about 0.07. In 16, the form is of a sort that usually isn't the lowest at this charge. In 1, the form lies over another that a wider search found at its site. In 4, the form leaves a lasting rearrangement of the film. In 1, the form is shallow in r²SCAN, and may ionise in a larger cell.", "r²SCAN": 0.06, "LAK": 0.04, "HSE06": 0.04}, {"member": "In:Ga:Zn = 2:1:1, cooled at 10 K/ps", "note": "Over 10 values, with a standard error of about 0.07. In 10, the form is of a sort that usually isn't the lowest at this charge. In 3, the form leaves a lasting rearrangement of the film.", "r²SCAN": -0.09}, {"member": "In:Ga:Zn = 2:2:1, cooled at 10 K/ps", "note": "Over 7 values, with a standard error of about 0.14. In 3, the form leaves a lasting rearrangement of the film. In 7, the form is of a sort that usually isn't the lowest at this charge.", "r²SCAN": 0.01, "LAK": -0.02, "HSE06": -0.02}, {"member": "In:Ga:Zn = 2:3:1, cooled at 10 K/ps", "note": "Over 6 values, with a standard error of about 0.16. In 6, the form is of a sort that usually isn't the lowest at this charge. In 2, the form leaves a lasting rearrangement of the film.", "r²SCAN": 0.01, "LAK": -0.03, "HSE06": -0.02}]}, {"quantity": "the mean over a film of the change from the perfect film in the mean initial-state shift of the O other than a hydroxyl's within 4 Å of the defect at charge +1, in eV", "methods_and_checks": ["Plane-wave PAW DFT in VASP 6.6.1, with the potentials In_d, Ga_d_GW, Zn, O and H, at 450 eV, in a periodic amorphous cell of about 72 metal atoms, made self-consistent at the one k-point (¼, ¼, ¼). Each run begins with a rough one in PBEsol, which in a charged cell gives a BRMIX warning, as it starts from neutral atoms. Every run is a single point at a structure that r²SCAN relaxed in our DFT code, in a cell that a learned potential had quenched. A defect's structure is a minimum from a search about one site. It needn't be the lowest there, nor its charge the stable one. The cell has one defect for about 100 O, and a uniform background cancels any charge. Its O are matched to the perfect film's by the least movement, which also names any vacant site, and a distance from the defect is from the nearest of that site and its H. r²SCAN and LAK are meta-GGAs, and HSE06 is a screened hybrid. A shift is a core electron's binding energy, as XPS sees it, less its element's mean in the perfect cell. An initial-state shift has no hole, and is that of the depth of r²SCAN's 1s level, for the metals too. A shift with the hole comes from the cost in total energy of taking an electron from one atom's O 1s, In 3d, Ga 2p or Zn 2p shell and out of the cell, while the valence electrons relax, without spin, and the atoms and the other core electrons are held. That cost less the 1s level's depth is set against its mean over eight O, or two atoms of that metal, drawn at random from the perfect cell, and the difference is added to the initial-state shift. A defect's cell is aligned with the perfect one on the levels of the half of the atoms that lie furthest from the defect. The atoms described are any hydroxyl's O, the nearest metal to any H on metal and, where electrons are trapped, the nearby metal or pair of metals whose spheres gain most s electrons in r²SCAN. Beside an H, those must also match the metals that hold the electrons in our DFT code. If that leaves no O or no metal, the most changed one is added, which is that within 4 Å whose 1s level the defect moves most, up or down. In, Ga and Zn count as bonded to O within 2.65, 2.35 and 2.5 Å, and to H within 2.45, 2.2 and 2.25, and H to O within 1.3. An initial-state shift can have the wrong sign beside a defect: in our first 450 or so defects, r²SCAN's hole added 0.4 to 1.0 eV at a hydroxyl, and took 0.3 to 1.0 eV from a metal with trapped electrons, 0.2 ± 0.1 from a hydride's metal and 0.1 ± 0.2 from an O beside a vacancy. Beside a charged defect that was alone, with no free carriers, the shifts would be roughly 0.2 eV higher for each positive charge and lower for each negative one, which can be 100% of them, and that isn't added. The few drawn atoms leave the zero of the shifts with a hole unsure by about 0.04 eV, or 8% of a shift of 0.5 eV. In five defects' cells, a cutoff of 600 eV or four k-points moved r²SCAN's shifts by at most 0.01 eV, or 2% of their mean size. Between gases, such shifts were within about 5% of those of PySCF with all electrons, though each metal had only two or three gases. No larger cell was tried, and no second code has repeated a film. Against hydroxyls' measured O 1s shifts in eight crystalline hydroxides and oxyhydroxides, r²SCAN's were 14% (0.16 eV) off on average, mostly too small, which passes our bar of 25%. LAK's and HSE06's were 12% off. In amorphous InGaZnO₄, ZnGa₂O₄ and ZnAl₂O₄, seven separations of O 1s from a metal's line, less the same in that metal's own oxide, were 92% (0.23 eV) off in r²SCAN, which misses that bar, though the sources themselves scatter by 0.1 to 0.3 eV. The shifts of metal–metal bonds in GaSe and InSe had the right sign and were 33% too small, but are too few for a test. No shift at a vacancy or a hydride was checked. Sites with no such form, which can be most of them, give no value. Two sites that lead to one form count once, and a quantity is over those that have it in all its methods. The methods share their atoms, so they can agree on a difference that is only the sample's scatter."], "members": [{"member": "In:Ga:Zn = 2:0:1, cooled at 30 K/ps", "note": "Over 32 values, with a standard error of about 0.01. In 10, the form leaves a lasting rearrangement of the film. In 4, the form lies over another that a wider search found at its site. In 2, the form relaxes to another structure in HSE06.", "r²SCAN": 0.06}, {"member": "In:Ga:Zn = 2:1:1, cooled at 10 K/ps", "note": "Over 33 values, with a standard error of about 0.01. In 7, the form leaves a lasting rearrangement of the film. In 1, the form relaxes to another structure in HSE06. In 4, the form lies over another that a wider search found at its site.", "r²SCAN": 0.08}, {"member": "In:Ga:Zn = 2:2:1, cooled at 10 K/ps", "note": "Over 33 values, with a standard error of about 0.01. In 10, the form leaves a lasting rearrangement of the film. In 3, the form lies over another that a wider search found at its site.", "r²SCAN": 0.09}, {"member": "In:Ga:Zn = 2:3:1, cooled at 10 K/ps", "note": "Over 34 values, with a standard error of about 0.01. In 9, the form leaves a lasting rearrangement of the film. In 4, the form lies over another that a wider search found at its site. In 1, the form relaxes to another structure in HSE06.", "r²SCAN": 0.1}]}, {"quantity": "the mean over a film of the change from the perfect film in the mean initial-state shift of the O other than a hydroxyl's within 4 Å of the defect at charge −1 (with two electrons trapped on metals), in eV", "methods_and_checks": ["Plane-wave PAW DFT in VASP 6.6.1, with the potentials In_d, Ga_d_GW, Zn, O and H, at 450 eV, in a periodic amorphous cell of about 72 metal atoms, made self-consistent at the one k-point (¼, ¼, ¼). Each run begins with a rough one in PBEsol, which in a charged cell gives a BRMIX warning, as it starts from neutral atoms. Every run is a single point at a structure that r²SCAN relaxed in our DFT code, in a cell that a learned potential had quenched. A defect's structure is a minimum from a search about one site. It needn't be the lowest there, nor its charge the stable one. The cell has one defect for about 100 O, and a uniform background cancels any charge. Its O are matched to the perfect film's by the least movement, which also names any vacant site, and a distance from the defect is from the nearest of that site and its H. r²SCAN and LAK are meta-GGAs, and HSE06 is a screened hybrid. A shift is a core electron's binding energy, as XPS sees it, less its element's mean in the perfect cell. An initial-state shift has no hole, and is that of the depth of r²SCAN's 1s level, for the metals too. A shift with the hole comes from the cost in total energy of taking an electron from one atom's O 1s, In 3d, Ga 2p or Zn 2p shell and out of the cell, while the valence electrons relax, without spin, and the atoms and the other core electrons are held. That cost less the 1s level's depth is set against its mean over eight O, or two atoms of that metal, drawn at random from the perfect cell, and the difference is added to the initial-state shift. A defect's cell is aligned with the perfect one on the levels of the half of the atoms that lie furthest from the defect. The atoms described are any hydroxyl's O, the nearest metal to any H on metal and, where electrons are trapped, the nearby metal or pair of metals whose spheres gain most s electrons in r²SCAN. Beside an H, those must also match the metals that hold the electrons in our DFT code. If that leaves no O or no metal, the most changed one is added, which is that within 4 Å whose 1s level the defect moves most, up or down. In, Ga and Zn count as bonded to O within 2.65, 2.35 and 2.5 Å, and to H within 2.45, 2.2 and 2.25, and H to O within 1.3. An initial-state shift can have the wrong sign beside a defect: in our first 450 or so defects, r²SCAN's hole added 0.4 to 1.0 eV at a hydroxyl, and took 0.3 to 1.0 eV from a metal with trapped electrons, 0.2 ± 0.1 from a hydride's metal and 0.1 ± 0.2 from an O beside a vacancy. Beside a charged defect that was alone, with no free carriers, the shifts would be roughly 0.2 eV higher for each positive charge and lower for each negative one, which can be 100% of them, and that isn't added. The few drawn atoms leave the zero of the shifts with a hole unsure by about 0.04 eV, or 8% of a shift of 0.5 eV. In five defects' cells, a cutoff of 600 eV or four k-points moved r²SCAN's shifts by at most 0.01 eV, or 2% of their mean size. Between gases, such shifts were within about 5% of those of PySCF with all electrons, though each metal had only two or three gases. No larger cell was tried, and no second code has repeated a film. Against hydroxyls' measured O 1s shifts in eight crystalline hydroxides and oxyhydroxides, r²SCAN's were 14% (0.16 eV) off on average, mostly too small, which passes our bar of 25%. LAK's and HSE06's were 12% off. In amorphous InGaZnO₄, ZnGa₂O₄ and ZnAl₂O₄, seven separations of O 1s from a metal's line, less the same in that metal's own oxide, were 92% (0.23 eV) off in r²SCAN, which misses that bar, though the sources themselves scatter by 0.1 to 0.3 eV. The shifts of metal–metal bonds in GaSe and InSe had the right sign and were 33% too small, but are too few for a test. No shift at a vacancy or a hydride was checked. Sites with no such form, which can be most of them, give no value. Two sites that lead to one form count once, and a quantity is over those that have it in all its methods. The methods share their atoms, so they can agree on a difference that is only the sample's scatter."], "members": [{"member": "In:Ga:Zn = 2:0:1, cooled at 30 K/ps", "note": "Over 33 values, with a standard error of about 0.02. In 18, the form leaves a lasting rearrangement of the film. In 33, the form is of a sort that in HSE06 is almost never as stable as charge +1, except in Ga-rich films with no In. In 28, the form is shallow in r²SCAN, and may ionise in a larger cell. In 8, the form lies over another that a wider search found at its site. In 4, the form relaxes to another structure in HSE06.", "r²SCAN": -0.02}, {"member": "In:Ga:Zn = 2:1:1, cooled at 10 K/ps", "note": "Over 33 values, with a standard error of about 0.02. In 20, the form is shallow in r²SCAN, and may ionise in a larger cell. In 17, the form leaves a lasting rearrangement of the film. In 33, the form is of a sort that in HSE06 is almost never as stable as charge +1, except in Ga-rich films with no In. In 5, the form lies over another that a wider search found at its site. In 5, the form relaxes to another structure in HSE06.", "r²SCAN": -0.07}, {"member": "In:Ga:Zn = 2:2:1, cooled at 10 K/ps", "note": "Over 33 values, with a standard error of about 0.02. In 10, the form is shallow in r²SCAN, and may ionise in a larger cell. In 33, the form is of a sort that in HSE06 is almost never as stable as charge +1, except in Ga-rich films with no In. In 14, the form leaves a lasting rearrangement of the film. In 7, the form lies over another that a wider search found at its site. In 4, the form relaxes to another structure in HSE06.", "r²SCAN": -0.06}, {"member": "In:Ga:Zn = 2:3:1, cooled at 10 K/ps", "note": "Over 34 values, with a standard error of about 0.02. In 14, the form is shallow in r²SCAN, and may ionise in a larger cell. In 7, the form lies over another that a wider search found at its site. In 34, the form is of a sort that in HSE06 is almost never as stable as charge +1, except in Ga-rich films with no In. In 14, the form leaves a lasting rearrangement of the film. In 2, the form relaxes to another structure in HSE06.", "r²SCAN": -0.07}]}, {"quantity": "the mean over a film of the change from the perfect film in the mean initial-state shift of the O within 4 Å of the defect at charge −1, in eV", "methods_and_checks": ["Plane-wave PAW DFT in VASP 6.6.1, with the potentials In_d, Ga_d_GW, Zn, O and H, at 450 eV, in a periodic amorphous cell of about 72 metal atoms, made self-consistent at the one k-point (¼, ¼, ¼). Each run begins with a rough one in PBEsol, which in a charged cell gives a BRMIX warning, as it starts from neutral atoms. Every run is a single point at a structure that r²SCAN relaxed in our DFT code, in a cell that a learned potential had quenched. A defect's structure is a minimum from a search about one site. It needn't be the lowest there, nor its charge the stable one. The cell has one defect for about 100 O, and a uniform background cancels any charge. Its O are matched to the perfect film's by the least movement, which also names any vacant site, and a distance from the defect is from the nearest of that site and its H. r²SCAN and LAK are meta-GGAs, and HSE06 is a screened hybrid. A shift is a core electron's binding energy, as XPS sees it, less its element's mean in the perfect cell. An initial-state shift has no hole, and is that of the depth of r²SCAN's 1s level, for the metals too. A shift with the hole comes from the cost in total energy of taking an electron from one atom's O 1s, In 3d, Ga 2p or Zn 2p shell and out of the cell, while the valence electrons relax, without spin, and the atoms and the other core electrons are held. That cost less the 1s level's depth is set against its mean over eight O, or two atoms of that metal, drawn at random from the perfect cell, and the difference is added to the initial-state shift. A defect's cell is aligned with the perfect one on the levels of the half of the atoms that lie furthest from the defect. The atoms described are any hydroxyl's O, the nearest metal to any H on metal and, where electrons are trapped, the nearby metal or pair of metals whose spheres gain most s electrons in r²SCAN. Beside an H, those must also match the metals that hold the electrons in our DFT code. If that leaves no O or no metal, the most changed one is added, which is that within 4 Å whose 1s level the defect moves most, up or down. In, Ga and Zn count as bonded to O within 2.65, 2.35 and 2.5 Å, and to H within 2.45, 2.2 and 2.25, and H to O within 1.3. An initial-state shift can have the wrong sign beside a defect: in our first 450 or so defects, r²SCAN's hole added 0.4 to 1.0 eV at a hydroxyl, and took 0.3 to 1.0 eV from a metal with trapped electrons, 0.2 ± 0.1 from a hydride's metal and 0.1 ± 0.2 from an O beside a vacancy. Beside a charged defect that was alone, with no free carriers, the shifts would be roughly 0.2 eV higher for each positive charge and lower for each negative one, which can be 100% of them, and that isn't added. The few drawn atoms leave the zero of the shifts with a hole unsure by about 0.04 eV, or 8% of a shift of 0.5 eV. In five defects' cells, a cutoff of 600 eV or four k-points moved r²SCAN's shifts by at most 0.01 eV, or 2% of their mean size. Between gases, such shifts were within about 5% of those of PySCF with all electrons, though each metal had only two or three gases. No larger cell was tried, and no second code has repeated a film. Against hydroxyls' measured O 1s shifts in eight crystalline hydroxides and oxyhydroxides, r²SCAN's were 14% (0.16 eV) off on average, mostly too small, which passes our bar of 25%. LAK's and HSE06's were 12% off. In amorphous InGaZnO₄, ZnGa₂O₄ and ZnAl₂O₄, seven separations of O 1s from a metal's line, less the same in that metal's own oxide, were 92% (0.23 eV) off in r²SCAN, which misses that bar, though the sources themselves scatter by 0.1 to 0.3 eV. The shifts of metal–metal bonds in GaSe and InSe had the right sign and were 33% too small, but are too few for a test. No shift at a vacancy or a hydride was checked. Sites with no such form, which can be most of them, give no value. Two sites that lead to one form count once, and a quantity is over those that have it in all its methods. The methods share their atoms, so they can agree on a difference that is only the sample's scatter."], "members": [{"member": "In:Ga:Zn = 2:0:1, cooled at 30 K/ps", "note": "Over 33 values, with a standard error of about 0.01. In 33, the form is of a sort that usually isn't the lowest at this charge. In 1, the form lies over another that a wider search found at its site. In 2, the form relaxes to another structure in HSE06. In 10, the form leaves a lasting rearrangement of the film. In 1, the form is shallow in r²SCAN, and may ionise in a larger cell.", "r²SCAN": -0.06}, {"member": "In:Ga:Zn = 2:1:1, cooled at 10 K/ps", "note": "Over 32 values, with a standard error of about 0.01. In 9, the form leaves a lasting rearrangement of the film. In 32, the form is of a sort that usually isn't the lowest at this charge. In 1, the form relaxes to another structure in HSE06.", "r²SCAN": -0.1}, {"member": "In:Ga:Zn = 2:2:1, cooled at 10 K/ps", "note": "Over 32 values, with a standard error of about 0.02. In 32, the form is of a sort that usually isn't the lowest at this charge. In 12, the form leaves a lasting rearrangement of the film. In 1, the form relaxes to another structure in HSE06.", "r²SCAN": -0.11}, {"member": "In:Ga:Zn = 2:3:1, cooled at 10 K/ps", "note": "Over 32 values, with a standard error of about 0.02. In 32, the form is of a sort that usually isn't the lowest at this charge. In 15, the form leaves a lasting rearrangement of the film. In 2, the form relaxes to another structure in HSE06. In 1, the form lies over another that a wider search found at its site.", "r²SCAN": -0.09}]}, {"quantity": "the mean over a film of the change from the perfect film in the number of the cell's O other than a hydroxyl's with an initial-state shift of over +0.8 eV at charge +1", "methods_and_checks": ["Plane-wave PAW DFT in VASP 6.6.1, with the potentials In_d, Ga_d_GW, Zn, O and H, at 450 eV, in a periodic amorphous cell of about 72 metal atoms, made self-consistent at the one k-point (¼, ¼, ¼). Each run begins with a rough one in PBEsol, which in a charged cell gives a BRMIX warning, as it starts from neutral atoms. Every run is a single point at a structure that r²SCAN relaxed in our DFT code, in a cell that a learned potential had quenched. A defect's structure is a minimum from a search about one site. It needn't be the lowest there, nor its charge the stable one. The cell has one defect for about 100 O, and a uniform background cancels any charge. Its O are matched to the perfect film's by the least movement, which also names any vacant site, and a distance from the defect is from the nearest of that site and its H. r²SCAN and LAK are meta-GGAs, and HSE06 is a screened hybrid. A shift is a core electron's binding energy, as XPS sees it, less its element's mean in the perfect cell. An initial-state shift has no hole, and is that of the depth of r²SCAN's 1s level, for the metals too. A shift with the hole comes from the cost in total energy of taking an electron from one atom's O 1s, In 3d, Ga 2p or Zn 2p shell and out of the cell, while the valence electrons relax, without spin, and the atoms and the other core electrons are held. That cost less the 1s level's depth is set against its mean over eight O, or two atoms of that metal, drawn at random from the perfect cell, and the difference is added to the initial-state shift. A defect's cell is aligned with the perfect one on the levels of the half of the atoms that lie furthest from the defect. The atoms described are any hydroxyl's O, the nearest metal to any H on metal and, where electrons are trapped, the nearby metal or pair of metals whose spheres gain most s electrons in r²SCAN. Beside an H, those must also match the metals that hold the electrons in our DFT code. If that leaves no O or no metal, the most changed one is added, which is that within 4 Å whose 1s level the defect moves most, up or down. In, Ga and Zn count as bonded to O within 2.65, 2.35 and 2.5 Å, and to H within 2.45, 2.2 and 2.25, and H to O within 1.3. An initial-state shift can have the wrong sign beside a defect: in our first 450 or so defects, r²SCAN's hole added 0.4 to 1.0 eV at a hydroxyl, and took 0.3 to 1.0 eV from a metal with trapped electrons, 0.2 ± 0.1 from a hydride's metal and 0.1 ± 0.2 from an O beside a vacancy. Beside a charged defect that was alone, with no free carriers, the shifts would be roughly 0.2 eV higher for each positive charge and lower for each negative one, which can be 100% of them, and that isn't added. The few drawn atoms leave the zero of the shifts with a hole unsure by about 0.04 eV, or 8% of a shift of 0.5 eV. In five defects' cells, a cutoff of 600 eV or four k-points moved r²SCAN's shifts by at most 0.01 eV, or 2% of their mean size. Between gases, such shifts were within about 5% of those of PySCF with all electrons, though each metal had only two or three gases. No larger cell was tried, and no second code has repeated a film. Against hydroxyls' measured O 1s shifts in eight crystalline hydroxides and oxyhydroxides, r²SCAN's were 14% (0.16 eV) off on average, mostly too small, which passes our bar of 25%. LAK's and HSE06's were 12% off. In amorphous InGaZnO₄, ZnGa₂O₄ and ZnAl₂O₄, seven separations of O 1s from a metal's line, less the same in that metal's own oxide, were 92% (0.23 eV) off in r²SCAN, which misses that bar, though the sources themselves scatter by 0.1 to 0.3 eV. The shifts of metal–metal bonds in GaSe and InSe had the right sign and were 33% too small, but are too few for a test. No shift at a vacancy or a hydride was checked. Sites with no such form, which can be most of them, give no value. Two sites that lead to one form count once, and a quantity is over those that have it in all its methods. The methods share their atoms, so they can agree on a difference that is only the sample's scatter."], "members": [{"member": "In:Ga:Zn = 2:0:1, cooled at 30 K/ps", "note": "Over 32 values, with a standard error of about 0.11. In 10, the form leaves a lasting rearrangement of the film. In 4, the form lies over another that a wider search found at its site. In 2, the form relaxes to another structure in HSE06."}, {"member": "In:Ga:Zn = 2:1:1, cooled at 10 K/ps", "note": "Over 33 values, with a standard error of about 0.12. In 7, the form leaves a lasting rearrangement of the film. In 1, the form relaxes to another structure in HSE06. In 4, the form lies over another that a wider search found at its site."}, {"member": "In:Ga:Zn = 2:2:1, cooled at 10 K/ps", "note": "Over 33 values, with a standard error of about 0.16. In 10, the form leaves a lasting rearrangement of the film. In 3, the form lies over another that a wider search found at its site.", "r²SCAN": 0.64}, {"member": "In:Ga:Zn = 2:3:1, cooled at 10 K/ps", "note": "Over 34 values, with a standard error of about 0.23. In 9, the form leaves a lasting rearrangement of the film. In 4, the form lies over another that a wider search found at its site. In 1, the form relaxes to another structure in HSE06.", "r²SCAN": 0.44}]}, {"quantity": "the mean over a film of the change from the perfect film in the number of the cell's O other than a hydroxyl's with an initial-state shift of over +0.8 eV at charge −1 (with two electrons trapped on metals)", "methods_and_checks": ["Plane-wave PAW DFT in VASP 6.6.1, with the potentials In_d, Ga_d_GW, Zn, O and H, at 450 eV, in a periodic amorphous cell of about 72 metal atoms, made self-consistent at the one k-point (¼, ¼, ¼). Each run begins with a rough one in PBEsol, which in a charged cell gives a BRMIX warning, as it starts from neutral atoms. Every run is a single point at a structure that r²SCAN relaxed in our DFT code, in a cell that a learned potential had quenched. A defect's structure is a minimum from a search about one site. It needn't be the lowest there, nor its charge the stable one. The cell has one defect for about 100 O, and a uniform background cancels any charge. Its O are matched to the perfect film's by the least movement, which also names any vacant site, and a distance from the defect is from the nearest of that site and its H. r²SCAN and LAK are meta-GGAs, and HSE06 is a screened hybrid. A shift is a core electron's binding energy, as XPS sees it, less its element's mean in the perfect cell. An initial-state shift has no hole, and is that of the depth of r²SCAN's 1s level, for the metals too. A shift with the hole comes from the cost in total energy of taking an electron from one atom's O 1s, In 3d, Ga 2p or Zn 2p shell and out of the cell, while the valence electrons relax, without spin, and the atoms and the other core electrons are held. That cost less the 1s level's depth is set against its mean over eight O, or two atoms of that metal, drawn at random from the perfect cell, and the difference is added to the initial-state shift. A defect's cell is aligned with the perfect one on the levels of the half of the atoms that lie furthest from the defect. The atoms described are any hydroxyl's O, the nearest metal to any H on metal and, where electrons are trapped, the nearby metal or pair of metals whose spheres gain most s electrons in r²SCAN. Beside an H, those must also match the metals that hold the electrons in our DFT code. If that leaves no O or no metal, the most changed one is added, which is that within 4 Å whose 1s level the defect moves most, up or down. In, Ga and Zn count as bonded to O within 2.65, 2.35 and 2.5 Å, and to H within 2.45, 2.2 and 2.25, and H to O within 1.3. An initial-state shift can have the wrong sign beside a defect: in our first 450 or so defects, r²SCAN's hole added 0.4 to 1.0 eV at a hydroxyl, and took 0.3 to 1.0 eV from a metal with trapped electrons, 0.2 ± 0.1 from a hydride's metal and 0.1 ± 0.2 from an O beside a vacancy. Beside a charged defect that was alone, with no free carriers, the shifts would be roughly 0.2 eV higher for each positive charge and lower for each negative one, which can be 100% of them, and that isn't added. The few drawn atoms leave the zero of the shifts with a hole unsure by about 0.04 eV, or 8% of a shift of 0.5 eV. In five defects' cells, a cutoff of 600 eV or four k-points moved r²SCAN's shifts by at most 0.01 eV, or 2% of their mean size. Between gases, such shifts were within about 5% of those of PySCF with all electrons, though each metal had only two or three gases. No larger cell was tried, and no second code has repeated a film. Against hydroxyls' measured O 1s shifts in eight crystalline hydroxides and oxyhydroxides, r²SCAN's were 14% (0.16 eV) off on average, mostly too small, which passes our bar of 25%. LAK's and HSE06's were 12% off. In amorphous InGaZnO₄, ZnGa₂O₄ and ZnAl₂O₄, seven separations of O 1s from a metal's line, less the same in that metal's own oxide, were 92% (0.23 eV) off in r²SCAN, which misses that bar, though the sources themselves scatter by 0.1 to 0.3 eV. The shifts of metal–metal bonds in GaSe and InSe had the right sign and were 33% too small, but are too few for a test. No shift at a vacancy or a hydride was checked. Sites with no such form, which can be most of them, give no value. Two sites that lead to one form count once, and a quantity is over those that have it in all its methods. The methods share their atoms, so they can agree on a difference that is only the sample's scatter."], "members": [{"member": "In:Ga:Zn = 2:0:1, cooled at 30 K/ps", "note": "Over 33 values, with a standard error of about 0.13. In 18, the form leaves a lasting rearrangement of the film. In 33, the form is of a sort that in HSE06 is almost never as stable as charge +1, except in Ga-rich films with no In. In 28, the form is shallow in r²SCAN, and may ionise in a larger cell. In 8, the form lies over another that a wider search found at its site. In 4, the form relaxes to another structure in HSE06."}, {"member": "In:Ga:Zn = 2:1:1, cooled at 10 K/ps", "note": "Over 33 values, with a standard error of about 0.13. In 20, the form is shallow in r²SCAN, and may ionise in a larger cell. In 17, the form leaves a lasting rearrangement of the film. In 33, the form is of a sort that in HSE06 is almost never as stable as charge +1, except in Ga-rich films with no In. In 5, the form lies over another that a wider search found at its site. In 5, the form relaxes to another structure in HSE06.", "r²SCAN": -0.09}, {"member": "In:Ga:Zn = 2:2:1, cooled at 10 K/ps", "note": "Over 33 values, with a standard error of about 0.17. In 10, the form is shallow in r²SCAN, and may ionise in a larger cell. In 33, the form is of a sort that in HSE06 is almost never as stable as charge +1, except in Ga-rich films with no In. In 14, the form leaves a lasting rearrangement of the film. In 7, the form lies over another that a wider search found at its site. In 4, the form relaxes to another structure in HSE06.", "r²SCAN": -0.33}, {"member": "In:Ga:Zn = 2:3:1, cooled at 10 K/ps", "note": "Over 34 values, with a standard error of about 0.19. In 14, the form is shallow in r²SCAN, and may ionise in a larger cell. In 7, the form lies over another that a wider search found at its site. In 34, the form is of a sort that in HSE06 is almost never as stable as charge +1, except in Ga-rich films with no In. In 14, the form leaves a lasting rearrangement of the film. In 2, the form relaxes to another structure in HSE06.", "r²SCAN": -0.47}]}, {"quantity": "the mean over a film of the change from the perfect film in the number of the cell's O with an initial-state shift of over +0.8 eV at charge −1", "methods_and_checks": ["Plane-wave PAW DFT in VASP 6.6.1, with the potentials In_d, Ga_d_GW, Zn, O and H, at 450 eV, in a periodic amorphous cell of about 72 metal atoms, made self-consistent at the one k-point (¼, ¼, ¼). Each run begins with a rough one in PBEsol, which in a charged cell gives a BRMIX warning, as it starts from neutral atoms. Every run is a single point at a structure that r²SCAN relaxed in our DFT code, in a cell that a learned potential had quenched. A defect's structure is a minimum from a search about one site. It needn't be the lowest there, nor its charge the stable one. The cell has one defect for about 100 O, and a uniform background cancels any charge. Its O are matched to the perfect film's by the least movement, which also names any vacant site, and a distance from the defect is from the nearest of that site and its H. r²SCAN and LAK are meta-GGAs, and HSE06 is a screened hybrid. A shift is a core electron's binding energy, as XPS sees it, less its element's mean in the perfect cell. An initial-state shift has no hole, and is that of the depth of r²SCAN's 1s level, for the metals too. A shift with the hole comes from the cost in total energy of taking an electron from one atom's O 1s, In 3d, Ga 2p or Zn 2p shell and out of the cell, while the valence electrons relax, without spin, and the atoms and the other core electrons are held. That cost less the 1s level's depth is set against its mean over eight O, or two atoms of that metal, drawn at random from the perfect cell, and the difference is added to the initial-state shift. A defect's cell is aligned with the perfect one on the levels of the half of the atoms that lie furthest from the defect. The atoms described are any hydroxyl's O, the nearest metal to any H on metal and, where electrons are trapped, the nearby metal or pair of metals whose spheres gain most s electrons in r²SCAN. Beside an H, those must also match the metals that hold the electrons in our DFT code. If that leaves no O or no metal, the most changed one is added, which is that within 4 Å whose 1s level the defect moves most, up or down. In, Ga and Zn count as bonded to O within 2.65, 2.35 and 2.5 Å, and to H within 2.45, 2.2 and 2.25, and H to O within 1.3. An initial-state shift can have the wrong sign beside a defect: in our first 450 or so defects, r²SCAN's hole added 0.4 to 1.0 eV at a hydroxyl, and took 0.3 to 1.0 eV from a metal with trapped electrons, 0.2 ± 0.1 from a hydride's metal and 0.1 ± 0.2 from an O beside a vacancy. Beside a charged defect that was alone, with no free carriers, the shifts would be roughly 0.2 eV higher for each positive charge and lower for each negative one, which can be 100% of them, and that isn't added. The few drawn atoms leave the zero of the shifts with a hole unsure by about 0.04 eV, or 8% of a shift of 0.5 eV. In five defects' cells, a cutoff of 600 eV or four k-points moved r²SCAN's shifts by at most 0.01 eV, or 2% of their mean size. Between gases, such shifts were within about 5% of those of PySCF with all electrons, though each metal had only two or three gases. No larger cell was tried, and no second code has repeated a film. Against hydroxyls' measured O 1s shifts in eight crystalline hydroxides and oxyhydroxides, r²SCAN's were 14% (0.16 eV) off on average, mostly too small, which passes our bar of 25%. LAK's and HSE06's were 12% off. In amorphous InGaZnO₄, ZnGa₂O₄ and ZnAl₂O₄, seven separations of O 1s from a metal's line, less the same in that metal's own oxide, were 92% (0.23 eV) off in r²SCAN, which misses that bar, though the sources themselves scatter by 0.1 to 0.3 eV. The shifts of metal–metal bonds in GaSe and InSe had the right sign and were 33% too small, but are too few for a test. No shift at a vacancy or a hydride was checked. Sites with no such form, which can be most of them, give no value. Two sites that lead to one form count once, and a quantity is over those that have it in all its methods. The methods share their atoms, so they can agree on a difference that is only the sample's scatter."], "members": [{"member": "In:Ga:Zn = 2:0:1, cooled at 30 K/ps", "note": "Over 33 values, with a standard error of about 0.10. In 33, the form is of a sort that usually isn't the lowest at this charge. In 1, the form lies over another that a wider search found at its site. In 2, the form relaxes to another structure in HSE06. In 10, the form leaves a lasting rearrangement of the film. In 1, the form is shallow in r²SCAN, and may ionise in a larger cell.", "r²SCAN": 0.03}, {"member": "In:Ga:Zn = 2:1:1, cooled at 10 K/ps", "note": "Over 32 values, with a standard error of about 0.10. In 9, the form leaves a lasting rearrangement of the film. In 32, the form is of a sort that usually isn't the lowest at this charge. In 1, the form relaxes to another structure in HSE06."}, {"member": "In:Ga:Zn = 2:2:1, cooled at 10 K/ps", "note": "Over 32 values, with a standard error of about 0.15. In 32, the form is of a sort that usually isn't the lowest at this charge. In 12, the form leaves a lasting rearrangement of the film. In 1, the form relaxes to another structure in HSE06."}, {"member": "In:Ga:Zn = 2:3:1, cooled at 10 K/ps", "note": "Over 32 values, with a standard error of about 0.21. In 32, the form is of a sort that usually isn't the lowest at this charge. In 15, the form leaves a lasting rearrangement of the film. In 2, the form relaxes to another structure in HSE06. In 1, the form lies over another that a wider search found at its site."}]}, {"quantity": "the mean over a film of the Ga 2p shift of a metal with a share of the trapped electrons at charge −1 (with two electrons trapped on metals), with the hole, in eV", "methods_and_checks": ["Plane-wave PAW DFT in VASP 6.6.1, with the potentials In_d, Ga_d_GW, Zn, O and H, at 450 eV, in a periodic amorphous cell of about 72 metal atoms, made self-consistent at the one k-point (¼, ¼, ¼). Each run begins with a rough one in PBEsol, which in a charged cell gives a BRMIX warning, as it starts from neutral atoms. Every run is a single point at a structure that r²SCAN relaxed in our DFT code, in a cell that a learned potential had quenched. A defect's structure is a minimum from a search about one site. It needn't be the lowest there, nor its charge the stable one. The cell has one defect for about 100 O, and a uniform background cancels any charge. Its O are matched to the perfect film's by the least movement, which also names any vacant site, and a distance from the defect is from the nearest of that site and its H. r²SCAN and LAK are meta-GGAs, and HSE06 is a screened hybrid. A shift is a core electron's binding energy, as XPS sees it, less its element's mean in the perfect cell. An initial-state shift has no hole, and is that of the depth of r²SCAN's 1s level, for the metals too. A shift with the hole comes from the cost in total energy of taking an electron from one atom's O 1s, In 3d, Ga 2p or Zn 2p shell and out of the cell, while the valence electrons relax, without spin, and the atoms and the other core electrons are held. That cost less the 1s level's depth is set against its mean over eight O, or two atoms of that metal, drawn at random from the perfect cell, and the difference is added to the initial-state shift. A defect's cell is aligned with the perfect one on the levels of the half of the atoms that lie furthest from the defect. The atoms described are any hydroxyl's O, the nearest metal to any H on metal and, where electrons are trapped, the nearby metal or pair of metals whose spheres gain most s electrons in r²SCAN. Beside an H, those must also match the metals that hold the electrons in our DFT code. If that leaves no O or no metal, the most changed one is added, which is that within 4 Å whose 1s level the defect moves most, up or down. In, Ga and Zn count as bonded to O within 2.65, 2.35 and 2.5 Å, and to H within 2.45, 2.2 and 2.25, and H to O within 1.3. An initial-state shift can have the wrong sign beside a defect: in our first 450 or so defects, r²SCAN's hole added 0.4 to 1.0 eV at a hydroxyl, and took 0.3 to 1.0 eV from a metal with trapped electrons, 0.2 ± 0.1 from a hydride's metal and 0.1 ± 0.2 from an O beside a vacancy. Beside a charged defect that was alone, with no free carriers, the shifts would be roughly 0.2 eV higher for each positive charge and lower for each negative one, which can be 100% of them, and that isn't added. The few drawn atoms leave the zero of the shifts with a hole unsure by about 0.04 eV, or 8% of a shift of 0.5 eV. In five defects' cells, a cutoff of 600 eV or four k-points moved r²SCAN's shifts by at most 0.01 eV, or 2% of their mean size. Between gases, such shifts were within about 5% of those of PySCF with all electrons, though each metal had only two or three gases. No larger cell was tried, and no second code has repeated a film. Against hydroxyls' measured O 1s shifts in eight crystalline hydroxides and oxyhydroxides, r²SCAN's were 14% (0.16 eV) off on average, mostly too small, which passes our bar of 25%. LAK's and HSE06's were 12% off. In amorphous InGaZnO₄, ZnGa₂O₄ and ZnAl₂O₄, seven separations of O 1s from a metal's line, less the same in that metal's own oxide, were 92% (0.23 eV) off in r²SCAN, which misses that bar, though the sources themselves scatter by 0.1 to 0.3 eV. The shifts of metal–metal bonds in GaSe and InSe had the right sign and were 33% too small, but are too few for a test. No shift at a vacancy or a hydride was checked. Sites with no such form, which can be most of them, give no value. Two sites that lead to one form count once, and a quantity is over those that have it in all its methods. The methods share their atoms, so they can agree on a difference that is only the sample's scatter."], "members": [{"member": "In:Ga:Zn = 2:1:1, cooled at 10 K/ps", "note": "Over 5 values, with a standard error of about 0.13. In 2, the form is shallow in r²SCAN, and may ionise in a larger cell. In 3, the form leaves a lasting rearrangement of the film. In 5, the form is of a sort that in HSE06 is almost never as stable as charge +1, except in Ga-rich films with no In. In 1, the form lies over another that a wider search found at its site. In 1, the form relaxes to another structure in HSE06.", "r²SCAN": -0.44, "LAK": -0.48, "HSE06": -0.46}, {"member": "In:Ga:Zn = 2:2:1, cooled at 10 K/ps", "note": "Over 10 values, with a standard error of about 0.04. In 10, the form is of a sort that in HSE06 is almost never as stable as charge +1, except in Ga-rich films with no In. In 3, the form leaves a lasting rearrangement of the film. In 3, the form is shallow in r²SCAN, and may ionise in a larger cell. In 2, the form lies over another that a wider search found at its site. In 2, the form relaxes to another structure in HSE06.", "r²SCAN": -0.57, "LAK": -0.61, "HSE06": -0.61}, {"member": "In:Ga:Zn = 2:3:1, cooled at 10 K/ps", "note": "Over 20 values, with a standard error of about 0.06. In 4, the form is shallow in r²SCAN, and may ionise in a larger cell. In 5, the form lies over another that a wider search found at its site. In 20, the form is of a sort that in HSE06 is almost never as stable as charge +1, except in Ga-rich films with no In. In 11, the form leaves a lasting rearrangement of the film. In 2, the form relaxes to another structure in HSE06.", "r²SCAN": -0.53, "LAK": -0.58, "HSE06": -0.57}], "agreement": {"all methods": {"on_each_member's_sign": {"agree": 3, "disagree": 0}, "on_each_pair's_order": {"agree": 0, "disagree": 0, "too_close_to_tell": 3}}, "LAK against r²SCAN": {"on_each_member's_sign": {"agree": 3, "disagree": 0}, "on_each_pair's_order": {"agree": 0, "disagree": 0, "too_close_to_tell": 3}, "mean_difference": -0.0433, "mean_absolute_difference_as_percent_of_the_mean_size": 8.4, "mean_absolute_difference_in_changes_between_members_as_percent_of_their_mean_size": null}, "HSE06 against r²SCAN": {"on_each_member's_sign": {"agree": 3, "disagree": 0}, "on_each_pair's_order": {"agree": 0, "disagree": 0, "too_close_to_tell": 3}, "mean_difference": -0.0333, "mean_absolute_difference_as_percent_of_the_mean_size": 6.5, "mean_absolute_difference_in_changes_between_members_as_percent_of_their_mean_size": null}}}, {"quantity": "the mean over a film of the Ga 2p shift of the most changed metal within 4 Å at charge +1, with the hole, in eV", "methods_and_checks": ["Plane-wave PAW DFT in VASP 6.6.1, with the potentials In_d, Ga_d_GW, Zn, O and H, at 450 eV, in a periodic amorphous cell of about 72 metal atoms, made self-consistent at the one k-point (¼, ¼, ¼). Each run begins with a rough one in PBEsol, which in a charged cell gives a BRMIX warning, as it starts from neutral atoms. Every run is a single point at a structure that r²SCAN relaxed in our DFT code, in a cell that a learned potential had quenched. A defect's structure is a minimum from a search about one site. It needn't be the lowest there, nor its charge the stable one. The cell has one defect for about 100 O, and a uniform background cancels any charge. Its O are matched to the perfect film's by the least movement, which also names any vacant site, and a distance from the defect is from the nearest of that site and its H. r²SCAN and LAK are meta-GGAs, and HSE06 is a screened hybrid. A shift is a core electron's binding energy, as XPS sees it, less its element's mean in the perfect cell. An initial-state shift has no hole, and is that of the depth of r²SCAN's 1s level, for the metals too. A shift with the hole comes from the cost in total energy of taking an electron from one atom's O 1s, In 3d, Ga 2p or Zn 2p shell and out of the cell, while the valence electrons relax, without spin, and the atoms and the other core electrons are held. That cost less the 1s level's depth is set against its mean over eight O, or two atoms of that metal, drawn at random from the perfect cell, and the difference is added to the initial-state shift. A defect's cell is aligned with the perfect one on the levels of the half of the atoms that lie furthest from the defect. The atoms described are any hydroxyl's O, the nearest metal to any H on metal and, where electrons are trapped, the nearby metal or pair of metals whose spheres gain most s electrons in r²SCAN. Beside an H, those must also match the metals that hold the electrons in our DFT code. If that leaves no O or no metal, the most changed one is added, which is that within 4 Å whose 1s level the defect moves most, up or down. In, Ga and Zn count as bonded to O within 2.65, 2.35 and 2.5 Å, and to H within 2.45, 2.2 and 2.25, and H to O within 1.3. An initial-state shift can have the wrong sign beside a defect: in our first 450 or so defects, r²SCAN's hole added 0.4 to 1.0 eV at a hydroxyl, and took 0.3 to 1.0 eV from a metal with trapped electrons, 0.2 ± 0.1 from a hydride's metal and 0.1 ± 0.2 from an O beside a vacancy. Beside a charged defect that was alone, with no free carriers, the shifts would be roughly 0.2 eV higher for each positive charge and lower for each negative one, which can be 100% of them, and that isn't added. The few drawn atoms leave the zero of the shifts with a hole unsure by about 0.04 eV, or 8% of a shift of 0.5 eV. In five defects' cells, a cutoff of 600 eV or four k-points moved r²SCAN's shifts by at most 0.01 eV, or 2% of their mean size. Between gases, such shifts were within about 5% of those of PySCF with all electrons, though each metal had only two or three gases. No larger cell was tried, and no second code has repeated a film. Against hydroxyls' measured O 1s shifts in eight crystalline hydroxides and oxyhydroxides, r²SCAN's were 14% (0.16 eV) off on average, mostly too small, which passes our bar of 25%. LAK's and HSE06's were 12% off. In amorphous InGaZnO₄, ZnGa₂O₄ and ZnAl₂O₄, seven separations of O 1s from a metal's line, less the same in that metal's own oxide, were 92% (0.23 eV) off in r²SCAN, which misses that bar, though the sources themselves scatter by 0.1 to 0.3 eV. The shifts of metal–metal bonds in GaSe and InSe had the right sign and were 33% too small, but are too few for a test. No shift at a vacancy or a hydride was checked. Sites with no such form, which can be most of them, give no value. Two sites that lead to one form count once, and a quantity is over those that have it in all its methods. The methods share their atoms, so they can agree on a difference that is only the sample's scatter."], "members": [{"member": "In:Ga:Zn = 2:1:1, cooled at 10 K/ps", "note": "Over 7 values, with a standard error of about 0.11. In 1, the form leaves a lasting rearrangement of the film. In 1, the form lies over another that a wider search found at its site.", "r²SCAN": 0.27, "LAK": 0.29, "HSE06": 0.29}, {"member": "In:Ga:Zn = 2:2:1, cooled at 10 K/ps", "note": "Over 11 values, with a standard error of about 0.09. In 3, the form leaves a lasting rearrangement of the film.", "LAK": 0.4}, {"member": "In:Ga:Zn = 2:3:1, cooled at 10 K/ps", "note": "Over 20 values, with a standard error of about 0.05. In 3, the form lies over another that a wider search found at its site. In 5, the form leaves a lasting rearrangement of the film.", "r²SCAN": 0.24, "LAK": 0.23, "HSE06": 0.24}]}, {"quantity": "the mean over a film of the Ga 2p shift of the nearest metal to an H on metal at charge −1, with the hole, in eV", "methods_and_checks": ["Plane-wave PAW DFT in VASP 6.6.1, with the potentials In_d, Ga_d_GW, Zn, O and H, at 450 eV, in a periodic amorphous cell of about 72 metal atoms, made self-consistent at the one k-point (¼, ¼, ¼). Each run begins with a rough one in PBEsol, which in a charged cell gives a BRMIX warning, as it starts from neutral atoms. Every run is a single point at a structure that r²SCAN relaxed in our DFT code, in a cell that a learned potential had quenched. A defect's structure is a minimum from a search about one site. It needn't be the lowest there, nor its charge the stable one. The cell has one defect for about 100 O, and a uniform background cancels any charge. Its O are matched to the perfect film's by the least movement, which also names any vacant site, and a distance from the defect is from the nearest of that site and its H. r²SCAN and LAK are meta-GGAs, and HSE06 is a screened hybrid. A shift is a core electron's binding energy, as XPS sees it, less its element's mean in the perfect cell. An initial-state shift has no hole, and is that of the depth of r²SCAN's 1s level, for the metals too. A shift with the hole comes from the cost in total energy of taking an electron from one atom's O 1s, In 3d, Ga 2p or Zn 2p shell and out of the cell, while the valence electrons relax, without spin, and the atoms and the other core electrons are held. That cost less the 1s level's depth is set against its mean over eight O, or two atoms of that metal, drawn at random from the perfect cell, and the difference is added to the initial-state shift. A defect's cell is aligned with the perfect one on the levels of the half of the atoms that lie furthest from the defect. The atoms described are any hydroxyl's O, the nearest metal to any H on metal and, where electrons are trapped, the nearby metal or pair of metals whose spheres gain most s electrons in r²SCAN. Beside an H, those must also match the metals that hold the electrons in our DFT code. If that leaves no O or no metal, the most changed one is added, which is that within 4 Å whose 1s level the defect moves most, up or down. In, Ga and Zn count as bonded to O within 2.65, 2.35 and 2.5 Å, and to H within 2.45, 2.2 and 2.25, and H to O within 1.3. An initial-state shift can have the wrong sign beside a defect: in our first 450 or so defects, r²SCAN's hole added 0.4 to 1.0 eV at a hydroxyl, and took 0.3 to 1.0 eV from a metal with trapped electrons, 0.2 ± 0.1 from a hydride's metal and 0.1 ± 0.2 from an O beside a vacancy. Beside a charged defect that was alone, with no free carriers, the shifts would be roughly 0.2 eV higher for each positive charge and lower for each negative one, which can be 100% of them, and that isn't added. The few drawn atoms leave the zero of the shifts with a hole unsure by about 0.04 eV, or 8% of a shift of 0.5 eV. In five defects' cells, a cutoff of 600 eV or four k-points moved r²SCAN's shifts by at most 0.01 eV, or 2% of their mean size. Between gases, such shifts were within about 5% of those of PySCF with all electrons, though each metal had only two or three gases. No larger cell was tried, and no second code has repeated a film. Against hydroxyls' measured O 1s shifts in eight crystalline hydroxides and oxyhydroxides, r²SCAN's were 14% (0.16 eV) off on average, mostly too small, which passes our bar of 25%. LAK's and HSE06's were 12% off. In amorphous InGaZnO₄, ZnGa₂O₄ and ZnAl₂O₄, seven separations of O 1s from a metal's line, less the same in that metal's own oxide, were 92% (0.23 eV) off in r²SCAN, which misses that bar, though the sources themselves scatter by 0.1 to 0.3 eV. The shifts of metal–metal bonds in GaSe and InSe had the right sign and were 33% too small, but are too few for a test. No shift at a vacancy or a hydride was checked. Sites with no such form, which can be most of them, give no value. Two sites that lead to one form count once, and a quantity is over those that have it in all its methods. The methods share their atoms, so they can agree on a difference that is only the sample's scatter."], "members": [{"member": "In:Ga:Zn = 2:1:1, cooled at 10 K/ps", "note": "Over 8 values, with a standard error of about 0.12. In 8, the form is of a sort that usually isn't the lowest at this charge. In 2, the form leaves a lasting rearrangement of the film."}, {"member": "In:Ga:Zn = 2:2:1, cooled at 10 K/ps", "note": "Over 10 values, with a standard error of about 0.08. In 10, the form is of a sort that usually isn't the lowest at this charge. In 4, the form leaves a lasting rearrangement of the film.", "HSE06": -0.16}, {"member": "In:Ga:Zn = 2:3:1, cooled at 10 K/ps", "note": "Over 15 values, with a standard error of about 0.07. In 8, the form leaves a lasting rearrangement of the film. In 15, the form is of a sort that usually isn't the lowest at this charge.", "r²SCAN": -0.2, "HSE06": -0.22}]}]}